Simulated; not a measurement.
{"material": "amorphous Al₁O₀.₃₃N₀.₇₈ on Ge", "family": "amorphous insulators on silicon, germanium and other cubic channels", "design": {"channel": "Ge", "host": "Al", "guest": null, "share": 0.1, "nitrogen": 0.7}, "what": "one periodic stack of amorphous Al₁O₀.₃₃N₀.₇₈ and Ge(001), with two interfaces", "formula": "Al82Ge88N72O31", "method": "A stack is periodic, with two abrupt interfaces on Ge(001), and has no native oxide, interlayer, hydrogen or fixed charge. The insulator has just enough extra anions to take the electrons of the faces' cut bonds. The insulator was melted and quenched between the faces by the learned potential PET-MAD, with every mass set to 25 u, under restraints that keep the channel whole, its back bonds free of anions, the anions apart and the film unpolarised. Then r²SCAN relaxed it for up to about eight steps at one k-point, with the channel's inner planes held, and lined up the two sides by the potentials at their atoms. The insulator's edges are medians over 6 cells of the glass alone, which PET-MAD quenched and r²SCAN relaxed. They are from PBE0 with 1/ε∞ of exact exchange, in one snapshot of PET-MAD's zero-point and 300 K vibrations. The channel's edges are HSE06's at r²SCAN's lattice, with the valence edge raised as spin–orbit coupling raises r²SCAN's. The code is our DFT code, but for the channel's lattice and spin–orbit shift and the glass's ε∞, which are VASP's.", "check_against_measurements": {"summary": "This method failed its check, against internal photoemission from one group on 12 channels and photoemission from seven groups on silicon. Between channels, a change in the insulator's conduction edge over the channel's valence edge was 0.68 eV off (root mean square), where 0.5 was allowed and predicting no change gives 0.70. A change of insulator was 0.69 eV off for electrons, against 0.64, and 0.87 for holes, against 0.92. Without silica, both were about twice as far off as predicting no change. Against internal photoemission, the conduction edges of insulators other than silica lay 0.5 eV too low on silicon, on average, and 0.5 eV too high on germanium. Barriers for holes were 0.7 eV too high on average, and Al₂O₃'s and HfO₂'s on silicon 0.9 to 2.3 eV too high. Nine of the alloy channels weren't compared, SiGe among them. The channel's gap, which the barrier for electrons subtracts, is unchecked, as are the density, the permittivity and the bonds.", "properties": {}}, "caveats": ["The potential feels no long-range field, and it sets where the ions near the interface end up, and so the interface's dipole. Melting eight pairs again in r²SCAN moved their mean barriers by up to 0.7 eV, and the standard errors leave that out.", "A stack has a gap if r²SCAN gives it over 0.3 eV at its one k-point. The others are averaged in, and the mean is unsound if they are the majority.", "By our own rule, a cell is partly crystallised if its cations' strongest Bragg peak is over half a perfect crystal's. Glassy ones have 0.15 to 0.4 of it, and some lie between.", "The hybrid's gaps of these glasses can miss those of real films by about 2 eV either way. Silica's is 9.9 eV against a measured 8.9 (Afanas'ev and Stesmans, 2000)."], "this_stack": {"electron_barrier_ev": null, "hole_barrier_ev": null, "r2scan_gap_at_one_k_point_ev": 0.1}, "mean_of_all_stacks": {"electron_barrier_ev": null, "hole_barrier_ev": null, "percent_with_a_gap": 10.0}, "partly_crystallised": false, "strongest_bragg_peak_of_the_cations": 0.228, "mean_atom_of_the_channel_faces": {"bonds_to_insulator_anions": 1.812, "bonds_to_insulator_cations": 0.438, "bonds_along_the_face": 0.125, "share_with_under_four_bonds": 0.062}, "largest_force_left_ev_angstrom": 0.125, "quench_ps": 13.8, "structure_from_learned_potential": {"lattice_angstrom": [[11.361, 0.0, 0.0], [0.0, 11.361, 0.0], [0.0, 0.0, 33.564]], "sites_fractional": [["Ge", 0.9781, 0.0091, 0.4194], ["Ge", 0.2911, 0.2573, 0.4275], ["Ge", 0.0194, 0.4744, 0.4381], ["Ge", 0.1865, 0.7298, 0.4278], ["Ge", 0.5518, 0.0384, 0.418], ["Ge", 0.7262, 0.2689, 0.4192], ["Ge", 0.4603, 0.5049, 0.4319], ["Ge", 0.7989, 0.7752, 0.4292], ["Ge", 0.1331, 0.3689, 0.3856], ["Ge", 0.3906, 0.1277, 0.3786], ["Ge", 0.1086, 0.8785, 0.3787], ["Ge", 0.3576, 0.6393, 0.386], ["Ge", 0.6064, 0.4023, 0.3806], ["Ge", 0.867, 0.1472, 0.3787], ["Ge", 0.6475, 0.8743, 0.383], ["Ge", 0.8907, 0.6079, 0.3883], ["Ge", 0.0082, 0.2553, 0.3392], ["Ge", 0.2524, 0.9995, 0.3404], ["Ge", 0.9947, 0.7418, 0.339], ["Ge", 0.2505, 0.5011, 0.341], ["Ge", 0.5034, 0.2597, 0.3374], ["Ge", 0.7547, 0.0046, 0.338], ["Ge", 0.5019, 0.7535, 0.3428], ["Ge", 0.7529, 0.5072, 0.3409], ["Ge", 0.125, 0.125, 0.2962], ["Ge", 0.375, 0.375, 0.2962], ["Ge", 0.125, 0.625, 0.2962], ["Ge", 0.375, 0.875, 0.2962], ["Ge", 0.625, 0.125, 0.2962], ["Ge", 0.875, 0.375, 0.2962], ["Ge", 0.625, 0.625, 0.2962], ["Ge", 0.875, 0.875, 0.2962], ["Ge", 0.0, 0.0, 0.2539], ["Ge", 0.25, 0.25, 0.2539], ["Ge", 0.0, 0.5, 0.2539], ["Ge", 0.25, 0.75, 0.2539], ["Ge", 0.5, 0.0, 0.2539], ["Ge", 0.75, 0.25, 0.2539], ["Ge", 0.5, 0.5, 0.2539], ["Ge", 0.75, 0.75, 0.2539], ["Ge", 0.125, 0.375, 0.2115], ["Ge", 0.375, 0.125, 0.2115], ["Ge", 0.125, 0.875, 0.2115], ["Ge", 0.375, 0.625, 0.2115], ["Ge", 0.625, 0.375, 0.2115], ["Ge", 0.875, 0.125, 0.2115], ["Ge", 0.625, 0.875, 0.2115], ["Ge", 0.875, 0.625, 0.2115], ["Ge", 0.0, 0.25, 0.1692], ["Ge", 0.25, 0.0, 0.1692], ["Ge", 0.0, 0.75, 0.1692], ["Ge", 0.25, 0.5, 0.1692], ["Ge", 0.5, 0.25, 0.1692], ["Ge", 0.75, 0.0, 0.1692], ["Ge", 0.5, 0.75, 0.1692], ["Ge", 0.75, 0.5, 0.1692], ["Ge", 0.125, 0.125, 0.1269], ["Ge", 0.375, 0.375, 0.1269], ["Ge", 0.125, 0.625, 0.1269], ["Ge", 0.375, 0.875, 0.1269], ["Ge", 0.625, 0.125, 0.1269], ["Ge", 0.875, 0.375, 0.1269], ["Ge", 0.625, 0.625, 0.1269], ["Ge", 0.875, 0.875, 0.1269], ["Ge", 0.0115, 0.9993, 0.0834], ["Ge", 0.2514, 0.2484, 0.0812], ["Ge", 0.0008, 0.5042, 0.0806], ["Ge", 0.2461, 0.7522, 0.0837], ["Ge", 0.5076, 0.9946, 0.0859], ["Ge", 0.747, 0.2541, 0.0871], ["Ge", 0.5004, 0.4979, 0.0837], ["Ge", 0.7526, 0.7443, 0.0852], ["Ge", 0.1349, 0.3837, 0.0364], ["Ge", 0.3884, 0.1155, 0.0422], ["Ge", 0.1397, 0.8818, 0.0362], ["Ge", 0.3827, 0.6349, 0.0434], ["Ge", 0.6236, 0.3679, 0.0421], ["Ge", 0.8823, 0.1382, 0.0488], ["Ge", 0.6347, 0.8703, 0.0438], ["Ge", 0.8704, 0.6362, 0.0372], ["Ge", 0.9561, 0.295, 0.0028], ["Ge", 0.3359, 0.9484, 0.9989], ["Ge", 0.9786, 0.7919, 0.9954], ["Ge", 0.2828, 0.5075, 0.9951], ["Ge", 0.5529, 0.1954, 0.0005], ["Ge", 0.7757, 0.9981, 0.0089], ["Ge", 0.4842, 0.7771, 0.0003], ["Ge", 0.7436, 0.4915, 0.9971], ["Al", 0.3981, 0.295, 0.4983], ["Al", 0.6783, 0.6257, 0.6811], ["N", 0.1108, 0.8912, 0.8395], ["O", 0.4212, 0.3926, 0.717], ["N", 0.6963, 0.9193, 0.7339], ["O", 0.625, 0.4058, 0.5941], ["O", 0.1276, 0.6417, 0.8761], ["Al", 0.6696, 0.1346, 0.6419], ["Al", 0.9561, 0.8147, 0.8343], ["O", 0.0875, 0.1203, 0.6651], ["Al", 0.3983, 0.0311, 0.7616], ["Al", 0.3579, 0.7978, 0.7001], ["O", 0.9007, 0.8099, 0.8852], ["N", 0.8617, 0.2509, 0.6157], ["O", 0.783, 0.3688, 0.4555], ["Al", 0.1324, 0.1394, 0.4962], ["N", 0.9378, 0.6461, 0.8219], ["Al", 0.1082, 0.0408, 0.8563], ["Al", 0.4066, 0.8428, 0.9183], ["N", 0.225, 0.5315, 0.9454], ["Al", 0.4442, 0.1058, 0.6358], ["N", 0.454, 0.8911, 0.7335], ["O", 0.5946, 0.1004, 0.8815], ["Al", 0.0469, 0.8969, 0.4836], ["N", 0.0636, 0.4131, 0.8329], ["N", 0.3902, 0.3708, 0.4499], ["Al", 0.2147, 0.0467, 0.6971], ["Al", 0.888, 0.1531, 0.9178], ["Al", 0.891, 0.3873, 0.6446], ["N", 0.7652, 0.7393, 0.9435], ["O", 0.9355, 0.8971, 0.7035], ["N", 0.6105, 0.3082, 0.8259], ["O", 0.4588, 0.9772, 0.4541], ["N", 0.7125, 0.2666, 0.5317], ["Al", 0.5847, 0.7945, 0.7458], ["Al", 0.6297, 0.996, 0.5655], ["O", 0.9891, 0.2015, 0.9591], ["Al", 0.5714, 0.8564, 0.6383], ["Al", 0.9992, 0.0507, 0.55], ["Al", 0.9352, 0.1163, 0.639], ["Al", 0.5647, 0.1705, 0.7934], ["Al", 0.4552, 0.5485, 0.7076], ["O", 0.2082, 0.3144, 0.6098], ["Al", 0.8976, 0.6785, 0.9213], ["Al", 0.6307, 0.4076, 0.6463], ["Al", 0.7876, 0.6047, 0.8481], ["O", 0.5106, 0.6066, 0.5724], ["Al", 0.0234, 0.81, 0.5755], ["Al", 0.7499, 0.3714, 0.7949], ["Al", 0.0039, 0.5213, 0.7873], ["Al", 0.798, 0.4078, 0.7184], ["N", 0.5172, 0.1426, 0.7409], ["N", 0.4959, 0.5907, 0.4768], ["N", 0.8761, 0.5337, 0.8926], ["Al", 0.2636, 0.9706, 0.5646], ["Al", 0.8235, 0.8835, 0.9283], ["N", 0.3041, 0.04, 0.6129], ["N", 0.7621, 0.4855, 0.6705], ["N", 0.1185, 0.5966, 0.4513], ["N", 0.0285, 0.7114, 0.9523], ["Al", 0.0759, 0.8151, 0.701], ["N", 0.1951, 0.828, 0.5868], ["Al", 0.4307, 0.5515, 0.5272], ["O", 0.6496, 0.6622, 0.8707], ["N", 0.5566, 0.01, 0.6604], ["Al", 0.4695, 0.4163, 0.8381], ["Al", 0.4761, 0.0149, 0.8595], ["N", 0.6564, 0.8646, 0.5926], ["Al", 0.9867, 0.6451, 0.6476], ["Al", 0.778, 0.7648, 0.6096], ["Al", 0.2101, 0.6664, 0.5745], ["N", 0.8913, 0.9231, 0.9791], ["O", 0.2034, 0.4399, 0.6849], ["O", 0.1554, 0.0467, 0.5385], ["N", 0.6044, 0.2654, 0.6674], ["N", 0.4172, 0.7769, 0.644], ["N", 0.4217, 0.3833, 0.5437], ["N", 0.5191, 0.2298, 0.9469], ["Al", 0.7984, 0.4133, 0.9231], ["Al", 0.2776, 0.8768, 0.6318], ["N", 0.2829, 0.1849, 0.4806], ["N", 0.6722, 0.096, 0.9824], ["Al", 0.1647, 0.6685, 0.9276], ["O", 0.4074, 0.4256, 0.9727], ["Al", 0.5671, 0.0071, 0.714], ["Al", 0.3745, 0.1469, 0.9306], ["Al", 0.6424, 0.6374, 0.488], ["O", 0.4457, 0.4236, 0.8947], ["Al", 0.6983, 0.1985, 0.8551], ["Al", 0.0257, 0.2599, 0.8436], ["N", 0.7056, 0.7744, 0.6635], ["N", 0.6576, 0.3849, 0.7476], ["N", 0.5702, 0.1379, 0.5934], ["Al", 0.2781, 0.3146, 0.708], ["N", 0.9022, 0.8893, 0.4494], ["Al", 0.322, 0.1875, 0.8344], ["N", 0.9409, 0.7759, 0.6212], ["N", 0.7409, 0.7533, 0.4798], ["N", 0.1797, 0.7995, 0.4796], ["N", 0.4756, 0.8576, 0.8693], ["O", 0.3547, 0.1086, 0.88], ["N", 0.0033, 0.4957, 0.6244], ["O", 0.7933, 0.0312, 0.9155], ["Al", 0.1998, 0.3903, 0.7965], ["N", 0.3331, 0.6453, 0.7225], ["N", 0.1698, 0.5371, 0.7716], ["Al", 0.5736, 0.2805, 0.5632], ["O", 0.8721, 0.2337, 0.8288], ["O", 0.7229, 0.5221, 0.8096], ["N", 0.4725, 0.5721, 0.8089], ["Al", 0.9313, 0.5571, 0.5719], ["N", 0.7668, 0.2576, 0.9055], ["N", 0.7098, 0.0069, 0.5193], ["Al", 0.3112, 0.4082, 0.9254], ["O", 0.0788, 0.8471, 0.7545], ["N", 0.2558, 0.2596, 0.9343], ["Al", 0.9597, 0.9502, 0.7529], ["N", 0.0755, 0.0413, 0.4596], ["N", 0.4985, 0.7378, 0.9485], ["N", 0.9002, 0.4248, 0.5401], ["N", 0.3008, 0.6508, 0.5276], ["Al", 0.6029, 0.5343, 0.7746], ["O", 0.9856, 0.0332, 0.5998], ["N", 0.6611, 0.4967, 0.9457], ["Al", 0.8098, 0.8918, 0.5025], ["N", 0.0257, 0.1451, 0.8881], ["Al", 0.2774, 0.4033, 0.5697], ["Al", 0.4001, 0.0553, 0.4935], ["O", 0.1707, 0.4157, 0.5318], ["Al", 0.0332, 0.3612, 0.5196], ["N", 0.9955, 0.2043, 0.527], ["N", 0.2189, 0.8853, 0.6833], ["Al", 0.3189, 0.8034, 0.5085], ["Al", 0.1396, 0.1423, 0.7717], ["Al", 0.6606, 0.1439, 0.4986], ["Al", 0.1823, 0.5713, 0.7168], ["Al", 0.0151, 0.5447, 0.861], ["N", 0.2878, 0.7637, 0.8077], ["Al", 0.7865, 0.9056, 0.6866], ["Al", 0.6349, 0.6659, 0.9271], ["O", 0.6216, 0.8034, 0.7989], ["N", 0.058, 0.6517, 0.5515], ["N", 0.7015, 0.0878, 0.8073], ["Al", 0.1953, 0.8801, 0.7869], ["N", 0.6495, 0.1467, 0.4434], ["N", 0.8582, 0.394, 0.976], ["Al", 0.3199, 0.6282, 0.7817], ["N", 0.069, 0.6584, 0.6927], ["N", 0.4346, 0.0832, 0.8117], ["O", 0.8004, 0.0491, 0.66], ["N", 0.2773, 0.5455, 0.606], ["O", 0.2639, 0.779, 0.9077], ["Al", 0.7179, 0.931, 0.7897], ["N", 0.3659, 0.9879, 0.9476], ["Al", 0.9933, 0.2851, 0.7379], ["N", 0.9595, 0.8982, 0.5309], ["Al", 0.4261, 0.6228, 0.6189], ["Al", 0.8605, 0.2697, 0.5608], ["N", 0.9759, 0.12, 0.7589], ["N", 0.3121, 0.1771, 0.6779], ["O", 0.9149, 0.3185, 0.6933], ["N", 0.5918, 0.6328, 0.7296], ["O", 0.5242, 0.544, 0.6568], ["Al", 0.5357, 0.7343, 0.8389], ["N", 0.786, 0.6175, 0.5876], ["N", 0.236, 0.0247, 0.7544], ["N", 0.3354, 0.3423, 0.8218], ["Al", 0.8615, 0.1014, 0.7994], ["Al", 0.1618, 0.4557, 0.6341], ["N", 0.9004, 0.4078, 0.764], ["Al", 0.211, 0.1688, 0.6332], ["N", 0.1564, 0.1624, 0.8253], ["Al", 0.1146, 0.2062, 0.9287], ["Al", 0.2147, 0.7674, 0.8563], ["Al", 0.6585, 0.5451, 0.5713], ["N", 0.3771, 0.9369, 0.5287], ["N", 0.8797, 0.9277, 0.8012], ["O", 0.6789, 0.5192, 0.5189], ["Al", 0.5302, 0.3961, 0.9401], ["N", 0.1608, 0.2892, 0.7489], ["Al", 0.7711, 0.3981, 0.5061], ["Al", 0.657, 0.1381, 0.9288], ["O", 0.4999, 0.1737, 0.5098], ["Al", 0.5496, 0.2878, 0.7178], ["Al", 0.1461, 0.6402, 0.5034]]}, "structure_after_r2scan": {"lattice_angstrom": [[11.361, 0.0, 0.0], [0.0, 11.361, 0.0], [0.0, 0.0, 33.564]], "sites_fractional": [["Ge", 0.976, 0.0028, 0.4186], ["Ge", 0.2879, 0.2521, 0.4276], ["Ge", 0.0182, 0.4696, 0.438], ["Ge", 0.1836, 0.7265, 0.4275], ["Ge", 0.548, 0.0353, 0.4183], ["Ge", 0.7237, 0.2644, 0.4194], ["Ge", 0.4563, 0.4998, 0.4323], ["Ge", 0.7939, 0.7711, 0.4288], ["Ge", 0.1313, 0.3664, 0.3844], ["Ge", 0.3866, 0.1249, 0.3777], ["Ge", 0.1071, 0.8749, 0.3779], ["Ge", 0.3573, 0.6354, 0.3857], ["Ge", 0.6054, 0.3993, 0.3809], ["Ge", 0.8669, 0.1444, 0.379], ["Ge", 0.6441, 0.872, 0.382], ["Ge", 0.8863, 0.6048, 0.3876], ["Ge", 0.0061, 0.2533, 0.3386], ["Ge", 0.25, 0.9971, 0.3396], ["Ge", 0.9918, 0.7387, 0.3389], ["Ge", 0.2495, 0.4991, 0.3409], ["Ge", 0.5017, 0.2583, 0.3378], ["Ge", 0.7535, 0.0034, 0.3383], ["Ge", 0.5002, 0.7513, 0.342], ["Ge", 0.7504, 0.5043, 0.3402], ["Ge", 0.125, 0.125, 0.2962], ["Ge", 0.375, 0.375, 0.2962], ["Ge", 0.125, 0.625, 0.2962], ["Ge", 0.375, 0.875, 0.2962], ["Ge", 0.625, 0.125, 0.2962], ["Ge", 0.875, 0.375, 0.2962], ["Ge", 0.625, 0.625, 0.2962], ["Ge", 0.875, 0.875, 0.2962], ["Ge", 0.0, 0.0, 0.2539], ["Ge", 0.25, 0.25, 0.2539], ["Ge", 0.0, 0.5, 0.2539], ["Ge", 0.25, 0.75, 0.2539], ["Ge", 0.5, 0.0, 0.2539], ["Ge", 0.75, 0.25, 0.2539], ["Ge", 0.5, 0.5, 0.2539], ["Ge", 0.75, 0.75, 0.2539], ["Ge", 0.125, 0.375, 0.2115], ["Ge", 0.375, 0.125, 0.2115], ["Ge", 0.125, 0.875, 0.2115], ["Ge", 0.375, 0.625, 0.2115], ["Ge", 0.625, 0.375, 0.2115], ["Ge", 0.875, 0.125, 0.2115], ["Ge", 0.625, 0.875, 0.2115], ["Ge", 0.875, 0.625, 0.2115], ["Ge", 0.0, 0.25, 0.1692], ["Ge", 0.25, 0.0, 0.1692], ["Ge", 0.0, 0.75, 0.1692], ["Ge", 0.25, 0.5, 0.1692], ["Ge", 0.5, 0.25, 0.1692], ["Ge", 0.75, 0.0, 0.1692], ["Ge", 0.5, 0.75, 0.1692], ["Ge", 0.75, 0.5, 0.1692], ["Ge", 0.125, 0.125, 0.1269], ["Ge", 0.375, 0.375, 0.1269], ["Ge", 0.125, 0.625, 0.1269], ["Ge", 0.375, 0.875, 0.1269], ["Ge", 0.625, 0.125, 0.1269], ["Ge", 0.875, 0.375, 0.1269], ["Ge", 0.625, 0.625, 0.1269], ["Ge", 0.875, 0.875, 0.1269], ["Ge", 0.011, 0.9985, 0.0834], ["Ge", 0.2503, 0.2479, 0.0813], ["Ge", 0.9999, 0.503, 0.081], ["Ge", 0.2453, 0.7515, 0.0838], ["Ge", 0.5058, 0.9956, 0.0862], ["Ge", 0.7467, 0.2535, 0.087], ["Ge", 0.499, 0.4967, 0.0838], ["Ge", 0.7523, 0.7445, 0.0856], ["Ge", 0.1308, 0.381, 0.0363], ["Ge", 0.3838, 0.1128, 0.0421], ["Ge", 0.136, 0.8799, 0.036], ["Ge", 0.3792, 0.6307, 0.0435], ["Ge", 0.6188, 0.3641, 0.0419], ["Ge", 0.8792, 0.134, 0.0483], ["Ge", 0.6284, 0.8667, 0.0447], ["Ge", 0.8682, 0.6324, 0.038], ["Ge", 0.9508, 0.2921, 0.0027], ["Ge", 0.3307, 0.9449, 0.9993], ["Ge", 0.9737, 0.785, 0.9964], ["Ge", 0.2764, 0.5044, 0.9952], ["Ge", 0.5469, 0.1917, 0.0005], ["Ge", 0.7671, 0.994, 0.0093], ["Ge", 0.4774, 0.7748, 0.0006], ["Ge", 0.7383, 0.4879, 0.9971], ["Al", 0.3908, 0.289, 0.4987], ["Al", 0.6689, 0.6199, 0.6816], ["N", 0.1005, 0.8848, 0.8394], ["O", 0.4108, 0.3852, 0.7167], ["N", 0.6858, 0.912, 0.734], ["O", 0.6179, 0.4, 0.5947], ["O", 0.118, 0.6363, 0.8761], ["Al", 0.6567, 0.1265, 0.643], ["Al", 0.9462, 0.8076, 0.8342], ["O", 0.0765, 0.1139, 0.6646], ["Al", 0.3879, 0.0241, 0.7617], ["Al", 0.3477, 0.7905, 0.7002], ["O", 0.8905, 0.8036, 0.8849], ["N", 0.8576, 0.2477, 0.6152], ["O", 0.7775, 0.3645, 0.4559], ["Al", 0.1242, 0.1344, 0.4963], ["N", 0.9278, 0.6387, 0.8217], ["Al", 0.1001, 0.0342, 0.8567], ["Al", 0.3964, 0.8383, 0.9185], ["N", 0.2169, 0.5271, 0.9455], ["Al", 0.4314, 0.0971, 0.6364], ["N", 0.4437, 0.8847, 0.7335], ["O", 0.5871, 0.0926, 0.8815], ["Al", 0.0399, 0.8932, 0.4836], ["N", 0.0536, 0.4066, 0.8327], ["N", 0.3871, 0.3641, 0.4494], ["Al", 0.205, 0.0385, 0.6971], ["Al", 0.8792, 0.1482, 0.9178], ["Al", 0.8836, 0.382, 0.6448], ["N", 0.7558, 0.7345, 0.9428], ["O", 0.9262, 0.8903, 0.7033], ["N", 0.6008, 0.3012, 0.8254], ["O", 0.4509, 0.9748, 0.4529], ["N", 0.7039, 0.2616, 0.5319], ["Al", 0.5738, 0.7882, 0.7463], ["Al", 0.62, 0.9901, 0.5657], ["O", 0.9798, 0.1957, 0.9592], ["Al", 0.5614, 0.8499, 0.6383], ["Al", 0.9905, 0.0442, 0.5499], ["Al", 0.9248, 0.1116, 0.6388], ["Al", 0.5541, 0.163, 0.7938], ["Al", 0.4455, 0.5411, 0.7079], ["O", 0.2004, 0.3071, 0.61], ["Al", 0.8895, 0.6718, 0.9213], ["Al", 0.623, 0.4016, 0.6469], ["Al", 0.7782, 0.5978, 0.8482], ["O", 0.502, 0.6005, 0.5725], ["Al", 0.0155, 0.801, 0.5743], ["Al", 0.7383, 0.3651, 0.7948], ["Al", 0.9931, 0.5126, 0.7875], ["Al", 0.7878, 0.4014, 0.7185], ["N", 0.5076, 0.1355, 0.7411], ["N", 0.4887, 0.5863, 0.4771], ["N", 0.867, 0.528, 0.8924], ["Al", 0.2545, 0.9644, 0.5645], ["Al", 0.816, 0.8773, 0.9277], ["N", 0.2927, 0.0325, 0.6129], ["N", 0.7542, 0.4806, 0.6705], ["N", 0.117, 0.5923, 0.4497], ["N", 0.0192, 0.7071, 0.9519], ["Al", 0.0664, 0.8079, 0.7015], ["N", 0.187, 0.82, 0.5857], ["Al", 0.4223, 0.5453, 0.5277], ["O", 0.6404, 0.6557, 0.871], ["N", 0.5454, 0.0029, 0.6606], ["Al", 0.459, 0.4097, 0.8382], ["Al", 0.4666, 0.0094, 0.8598], ["N", 0.6463, 0.858, 0.5922], ["Al", 0.976, 0.638, 0.6478], ["Al", 0.7685, 0.759, 0.6095], ["Al", 0.2016, 0.6576, 0.5741], ["N", 0.8775, 0.9106, 0.9797], ["O", 0.1938, 0.4326, 0.6848], ["O", 0.1465, 0.0403, 0.5382], ["N", 0.5969, 0.2596, 0.668], ["N", 0.407, 0.77, 0.6437], ["N", 0.415, 0.3771, 0.5439], ["N", 0.5111, 0.2248, 0.9466], ["Al", 0.7895, 0.4072, 0.9231], ["Al", 0.2678, 0.8683, 0.6314], ["N", 0.2754, 0.18, 0.48], ["N", 0.6648, 0.0914, 0.9823], ["Al", 0.1558, 0.6636, 0.9277], ["O", 0.3989, 0.4203, 0.9727], ["Al", 0.5567, 0.9999, 0.7143], ["Al", 0.3659, 0.142, 0.931], ["Al", 0.6357, 0.6324, 0.4883], ["O", 0.4368, 0.418, 0.8948], ["Al", 0.6904, 0.192, 0.8547], ["Al", 0.0165, 0.253, 0.8438], ["N", 0.6974, 0.768, 0.6632], ["N", 0.6469, 0.3809, 0.7473], ["N", 0.5597, 0.131, 0.5939], ["Al", 0.2677, 0.3068, 0.7082], ["N", 0.8963, 0.8854, 0.448], ["Al", 0.3119, 0.1809, 0.8345], ["N", 0.9325, 0.7676, 0.62], ["N", 0.7351, 0.7483, 0.479], ["N", 0.172, 0.7954, 0.4793], ["N", 0.4655, 0.8516, 0.8693], ["O", 0.3453, 0.1032, 0.8802], ["N", 0.995, 0.4902, 0.6239], ["O", 0.7867, 0.0251, 0.9159], ["Al", 0.1901, 0.3832, 0.7965], ["N", 0.3231, 0.638, 0.7224], ["N", 0.16, 0.5297, 0.7715], ["Al", 0.5671, 0.2747, 0.5644], ["O", 0.8634, 0.2251, 0.8291], ["O", 0.7129, 0.516, 0.8096], ["N", 0.4627, 0.5664, 0.8089], ["Al", 0.9239, 0.5503, 0.5718], ["N", 0.7576, 0.2516, 0.9053], ["N", 0.7005, 0.0014, 0.5192], ["Al", 0.3031, 0.4031, 0.926], ["O", 0.0686, 0.8404, 0.7547], ["N", 0.2468, 0.2544, 0.9347], ["Al", 0.9494, 0.9436, 0.7529], ["N", 0.0699, 0.0363, 0.4594], ["N", 0.4897, 0.734, 0.9484], ["N", 0.8932, 0.418, 0.5398], ["N", 0.2912, 0.6437, 0.5269], ["Al", 0.5925, 0.5291, 0.7748], ["O", 0.9732, 0.0284, 0.5993], ["N", 0.6528, 0.4911, 0.9455], ["Al", 0.8017, 0.887, 0.5029], ["N", 0.0179, 0.1389, 0.8885], ["Al", 0.2703, 0.395, 0.5702], ["Al", 0.3918, 0.0491, 0.4931], ["O", 0.1653, 0.4011, 0.532], ["Al", 0.026, 0.3536, 0.5202], ["N", 0.9864, 0.1972, 0.5265], ["N", 0.2086, 0.8775, 0.6829], ["Al", 0.3097, 0.7974, 0.5096], ["Al", 0.1295, 0.135, 0.7717], ["Al", 0.652, 0.1395, 0.499], ["Al", 0.1725, 0.5639, 0.717], ["Al", 0.0062, 0.5391, 0.861], ["N", 0.2765, 0.7566, 0.8076], ["Al", 0.7768, 0.8994, 0.6869], ["Al", 0.6245, 0.6593, 0.9275], ["O", 0.6118, 0.7969, 0.7992], ["N", 0.0495, 0.6445, 0.5502], ["N", 0.6916, 0.0811, 0.8071], ["Al", 0.185, 0.8735, 0.7871], ["N", 0.6437, 0.1443, 0.4432], ["N", 0.8526, 0.3909, 0.9757], ["Al", 0.3099, 0.6212, 0.7821], ["N", 0.0591, 0.6515, 0.6925], ["N", 0.4238, 0.0757, 0.8118], ["O", 0.79, 0.044, 0.6601], ["N", 0.2694, 0.5376, 0.6057], ["O", 0.2543, 0.7745, 0.9078], ["Al", 0.7081, 0.9245, 0.7898], ["N", 0.3583, 0.9834, 0.9477], ["Al", 0.9824, 0.2775, 0.7382], ["N", 0.9512, 0.8919, 0.5303], ["Al", 0.4175, 0.6163, 0.6191], ["Al", 0.8531, 0.2629, 0.5606], ["N", 0.9653, 0.1132, 0.7587], ["N", 0.3023, 0.1689, 0.6777], ["O", 0.905, 0.3125, 0.6933], ["N", 0.5816, 0.627, 0.7296], ["O", 0.5153, 0.5368, 0.6569], ["Al", 0.5261, 0.7273, 0.8394], ["N", 0.7785, 0.6126, 0.5868], ["N", 0.226, 0.0176, 0.7541], ["N", 0.3259, 0.3354, 0.8213], ["Al", 0.8515, 0.0944, 0.7995], ["Al", 0.1532, 0.4495, 0.6343], ["N", 0.8886, 0.3998, 0.7641], ["Al", 0.2005, 0.1617, 0.6334], ["N", 0.1464, 0.155, 0.8251], ["Al", 0.1063, 0.199, 0.9295], ["Al", 0.2049, 0.762, 0.8565], ["Al", 0.6498, 0.5388, 0.5716], ["N", 0.3686, 0.9315, 0.5286], ["N", 0.8697, 0.9215, 0.8011], ["O", 0.6719, 0.5141, 0.5191], ["Al", 0.5215, 0.3909, 0.9404], ["N", 0.1497, 0.2819, 0.7488], ["Al", 0.7635, 0.3928, 0.5066], ["Al", 0.6478, 0.1332, 0.9287], ["O", 0.4917, 0.167, 0.5087], ["Al", 0.5399, 0.281, 0.7181], ["Al", 0.1376, 0.6376, 0.5025]]}, "definitions": "The barrier for holes is the channel's valence edge less the insulator's, and that for electrons is the insulator's conduction edge less the channel's. By our own rule, the glass's valence edge passes over one filled level for every 20 anions, which in oxides usually puts it 0.2 to 0.7 eV under the highest, and with nitrogen can put it further. Its conduction edge passes over up to as many empty levels that are spread over fewer than ten atoms.", "notes_on_the_results": {"why_null": "Most of this design's stacks have no gap, so charge can cross their interfaces and pin the line-up. The mean barriers are left null, as are those of each stack with no gap."}, "run_times": ["r²SCAN and HSE06 on the channel's crystal in our DFT code (8 atoms): 44 s on 16 vCPUs (Intel Xeon).", "melt, quench and vibrations of the glass with PET-MAD, 6 runs (135 atoms): 2,981 to 3,969 s each on 4 vCPUs (AMD EPYC).", "r²SCAN relaxation of the glass in our DFT code, 6 runs (135 atoms): 101 to 313 s each on 16 vCPUs (AMD EPYC, Intel Xeon).", "levels of the glass in our DFT code, once with HSE06 and twice with dielectric-dependent PBE0, 6 runs (135 atoms): 125 to 267 s each on 16 vCPUs (AMD EPYC).", "melt and quench of the insulator on the channel with PET-MAD, 10 runs (273 atoms): 662 to 1,898 s each on 16 vCPUs (AMD EPYC, Intel Xeon).", "r²SCAN relaxation of the stack in our DFT code, 10 runs (273 atoms): 222 to 711 s each on 16 vCPUs (AMD EPYC, Intel Xeon)."]}